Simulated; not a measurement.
{"material": "amorphous SiO₂/largely crystalline HfO₂ with an oxide layer of 75% Ti and 25% Mg", "family": "dipole layers between amorphous silica and largely crystalline hafnia", "design": {"dopant": "Mg", "codopant": "Ti", "share": 75}, "added_cations_1e14_per_cm2": {"Mg": 1.81, "Ti": 5.44}, "method": "Learned potentials made this structure. NEP89 quenched the two films, and PET-MAD relaxed them, and then, with every mass set to 25 u, melted the middle of the stack at 5000 K, held it at 3200 K for 4.5 ps, cooled it to 1400 K in 9 ps and then to 100 K, and relaxed it. r²SCAN at 500 eV (PAW, Γ point, dipole correction) then relaxed it for up to 12 steps, towards 0.12 eV/Å. Atoms tagged 0 stayed where the potentials put them, and those tagged 2 moved as one body. The undoped stacks' and crystalline oxides' values were calculated beforehand in the DFT code, with the same PAW files. A threshold shift is the vacuum step of a blank, which is the same stack with a layer of HfO₂, less this stack's.", "check_against_measurements": "This method missed its check: for six elements, differences between mean shifts were 0.32 V off, where 0.25 was allowed and predicting no change gives 0.44. That supports a large change's direction, and not its size. The other quantities are unchecked. Measured with Ti alone, in other stacks: about +0.25 V for 1 nm of its oxide (Maeng et al., Applied Physics Letters 96, 082905, 2010).", "limits": "There is no silicon channel, gate metal or fixed charge, and the layer was put at the interface by hand. The potentials have no explicit long-range electrostatics. PET-MAD's energies favour large dipoles more than r²SCAN's do, so it probably exaggerates differences between layers. The slab's free faces can set its gap. The melt's height is fixed by an assumed volume for each oxide, which the added thickness mostly repeats.", "note": "This is one small glass. Its step scatters from glass to glass by 0.6 to 1.2 V, depending on the layer, so only the mean of many is a prediction. A state's shares are as the DFT code divides it among the atoms, and another division would give other shares.", "zero_of_the_shifts": "The blank only adds HfO₂ to HfO₂, which should shift nothing, yet its vacuum step lies 0.26 ± 0.05 V from that of the stack with no layer, for an unknown cause. So the zero of these shifts is unsure by about that much, and those from the blank were mostly more negative than the measured ones. This layer's mean shift is negative from the blank and positive from the stack with no layer, so the calculation doesn't show which way it moves a threshold.", "threshold_shift_of_all_cells_V": {"mean": -0.209, "standard_error": 0.064, "cells": 125, "mean_from_the_stack_with_no_layer": 0.057}, "r2SCAN": {"vacuum_step_hafnia_less_silica_eV": -1.349, "slab_gap_eV": 3.224, "highest_filled_state_shares": {"O": 0.95, "Si": 0.0, "Hf": 0.05, "Mg": 0.0, "Ti": 0.0}, "lowest_empty_state_shares": {"O": 0.19, "Si": 0.0, "Hf": 0.03, "Mg": 0.0, "Ti": 0.77}, "threshold_shift_V": -0.353, "largest_force_left_eV_per_angstrom": 0.118, "dopants": {"Mg": {"effective_coordination_number": 4.91, "oxygen_bond_angstrom": 2.05, "share_of_its_oxygens_on_Si": 0.1, "share_of_its_oxygens_on_Hf": 0.7}, "Ti": {"effective_coordination_number": 4.35, "oxygen_bond_angstrom": 1.869, "share_of_its_oxygens_on_Si": 0.31, "share_of_its_oxygens_on_Hf": 0.58}}, "Si_O_Si_bridges": 43, "oxygens_on_one_Si": 10, "O_O_bonds": 0}, "structure_from_the_learned_potentials": {"cell_angstrom": [10.5, 10.5, 28.0], "elements": "O O O O O Si Si Si Si O Si Si O O O O O O O O Si Si O O Si Si O O O O Si O O Si Si O O Si O O Si Si Si Si O Si O O O O O O Si Si O O O Si O O O O O Si O O O O O Si O O Hf O Hf Hf Hf Hf O O O O O O O O O O O Hf O O O O O O O O O O O O O O Hf Hf Hf O O O O O Hf Hf Hf O O O O O Hf Hf Hf Hf Hf Hf O Hf O Hf Hf O O O O O Hf Hf O O Hf O O O Mg O Ti O O Ti O O Ti O Ti O O Ti O O O Mg O O Ti O", "tags": "0110100111100100111001010110001111000011111110111000011100000000001110012211112111212112212221211212122112122121212112121221222211221111212221121111111111111111111111", "positions_angstrom": [[1.5, 6.109, 8.383], [8.198, 2.088, 12.06], [2.18, 9.648, 12.241], [9.453, 1.032, 5.056], [8.211, 8.756, 10.205], [4.208, 8.184, 6.062], [9.647, 2.476, 5.851], [0.78, 4.055, 11.512], [9.53, 8.165, 11.026], [4.477, 10.369, 11.068], [7.993, 4.959, 9.17], [3.072, 6.487, 8.25], [7.533, 4.379, 7.753], [3.145, 6.505, 12.953], [8.498, 3.562, 5.438], [2.8, 2.696, 7.376], [1.957, 1.28, 9.552], [2.494, 4.22, 14.816], [5.935, 7.945, 11.326], [9.347, 2.106, 7.414], [7.524, 4.675, 6.166], [8.89, 3.057, 13.165], [7.769, 8.031, 7.495], [8.604, 6.916, 11.601], [6.704, 9.218, 7.525], [0.047, 6.676, 8.699], [7.027, 6.186, 9.648], [3.265, 4.152, 5.291], [8.193, 6.123, 5.782], [9.105, 8.671, 5.255], [0.717, 10.142, 12.734], [5.94, 3.339, 11.72], [9.676, 0.748, 9.485], [7.106, 2.525, 10.932], [9.963, 10.041, 5.568], [0.976, 9.902, 5.048], [5.645, 8.907, 6.34], [2.952, 1.328, 8.24], [6.503, 1.258, 10.135], [0.449, 0.959, 11.792], [7.309, 7.43, 10.661], [3.681, 10.218, 12.49], [0.466, 1.461, 10.227], [6.134, 4.302, 13.013], [2.415, 3.929, 11.776], [2.338, 2.895, 5.819], [0.296, 3.079, 10.318], [3.485, 6.45, 9.851], [9.508, 5.501, 9.091], [3.351, 7.867, 7.415], [0.69, 3.065, 5.687], [9.98, 10.101, 7.19], [4.397, 5.188, 5.93], [5.353, 0.154, 9.731], [5.916, 9.316, 8.974], [0.668, 10.329, 14.368], [5.934, 4.643, 5.726], [2.359, 10.478, 5.664], [3.961, 5.355, 7.498], [3.424, 9.337, 5.242], [2.252, 0.192, 7.296], [2.692, 1.472, 5.069], [4.458, 0.77, 8.504], [8.807, 7.499, 6.388], [10.143, 7.243, 7.252], [4.354, 6.725, 5.315], [0.109, 7.821, 9.86], [10.245, 3.816, 12.734], [7.888, 3.643, 10.084], [9.003, 0.622, 7.972], [7.481, 0.161, 7.542], [3.593, 1.096, 13.33], [3.971, 4.894, 22.523], [5.121, 3.143, 22.948], [8.329, 8.37, 18.863], [5.556, 3.17, 17.582], [0.012, 6.319, 16.747], [8.08, 8.114, 15.414], [10.371, 3.152, 22.952], [6.74, 1.176, 17.415], [4.348, 5.106, 17.643], [1.477, 3.121, 19.315], [2.679, 3.15, 22.898], [5.796, 5.822, 12.762], [5.441, 4.894, 21.134], [1.274, 4.803, 17.363], [7.048, 3.104, 15.853], [5.44, 8.396, 21.131], [10.367, 10.151, 22.946], [3.644, 2.64, 14.601], [7.925, 10.15, 22.897], [7.967, 8.4, 20.94], [5.442, 1.397, 21.129], [5.11, 9.918, 16.066], [2.676, 10.147, 22.894], [9.266, 4.553, 16.883], [1.984, 6.753, 19.11], [2.72, 1.402, 20.939], [9.259, 3.06, 19.031], [2.718, 8.401, 20.934], [4.595, 8.143, 18.144], [5.118, 10.146, 22.944], [5.116, 6.644, 22.946], [7.086, 8.376, 17.209], [5.615, 6.635, 17.281], [1.306, 10.152, 21.421], [2.63, 1.431, 18.753], [7.969, 4.898, 20.942], [10.367, 6.648, 22.948], [7.012, 8.286, 13.743], [7.924, 6.653, 22.897], [1.588, 10.186, 19.357], [6.56, 3.146, 21.422], [8.248, 1.249, 18.875], [1.309, 3.153, 21.423], [1.406, 1.392, 17.126], [9.388, 1.428, 16.994], [7.971, 1.402, 20.941], [9.367, 10.071, 18.794], [7.928, 3.15, 22.898], [2.676, 4.762, 18.77], [3.969, 8.395, 22.52], [9.219, 8.399, 22.525], [8.257, 4.801, 18.885], [6.555, 6.646, 21.422], [9.222, 4.898, 22.526], [2.675, 6.651, 22.89], [3.974, 1.396, 22.522], [6.814, 6.658, 19.256], [0.355, 10.25, 16.381], [6.557, 10.147, 21.422], [0.19, 8.401, 21.135], [4.233, 2.215, 16.37], [6.739, 3.134, 19.285], [4.068, 0.013, 18.612], [4.211, 6.984, 15.574], [9.223, 1.401, 22.526], [2.735, 8.639, 18.742], [0.192, 1.405, 21.135], [2.72, 4.896, 20.937], [1.304, 6.65, 21.418], [2.06, 9.176, 16.838], [6.862, 10.017, 19.331], [0.19, 4.9, 21.133], [0.181, 3.051, 17.598], [5.15, 3.745, 14.136], [5.58, 9.947, 17.709], [9.843, 8.406, 16.678], [1.445, 6.828, 15.38], [5.546, 7.638, 13.06], [4.305, 9.057, 13.468], [8.322, 10.175, 15.319], [8.05, 1.403, 15.78], [7.731, 4.229, 13.558], [2.699, 5.751, 11.371], [9.398, 6.57, 18.588], [6.84, 4.891, 17.427], [7.838, 4.839, 15.689], [6.761, 6.38, 15.57], [9.136, 2.24, 14.502], [0.874, 5.666, 11.187], [3.591, 8.9, 15.462], [9.169, 6.348, 15.216], [10.149, 9.007, 12.247], [2.853, 5.997, 14.748], [3.961, 2.985, 18.868]]}, "structure_after_r2SCAN": {"cell_angstrom": [10.5, 10.5, 28.0], "elements": "O O O O O Si Si Si Si O Si Si O O O O O O O O Si Si O O Si Si O O O O Si O O Si Si O O Si O O Si Si Si Si O Si O O O O O O Si Si O O O Si O O O O O Si O O O O O Si O O Hf O Hf Hf Hf Hf O O O O O O O O O O O Hf O O O O O O O O O O O O O O Hf Hf Hf O O O O O Hf Hf Hf O O O O O Hf Hf Hf Hf Hf Hf O Hf O Hf Hf O O O O O Hf Hf O O Hf O O O Mg O Ti O O Ti O O Ti O Ti O O Ti O O O Mg O O Ti O", "tags": "0110100111100100111001010110001111000011111110111000011100000000001110012211112111212112212221211212122112122121212112121221222211221111212221121111111111111111111111", "positions_angstrom": [[1.5, 6.109, 8.383], [8.409, 1.926, 11.8], [2.304, 9.503, 12.095], [9.453, 1.032, 5.056], [8.176, 8.723, 10.35], [4.208, 8.184, 6.062], [9.647, 2.476, 5.851], [0.885, 3.96, 11.403], [9.536, 8.098, 11.069], [4.61, 10.297, 11.065], [7.998, 4.958, 9.165], [3.072, 6.487, 8.25], [7.533, 4.379, 7.753], [3.368, 6.274, 12.843], [8.498, 3.562, 5.438], [2.8, 2.696, 7.376], [1.984, 1.238, 9.552], [2.791, 3.898, 14.649], [5.93, 7.712, 11.465], [9.347, 2.106, 7.414], [7.524, 4.675, 6.166], [9.121, 2.777, 12.97], [7.769, 8.031, 7.495], [8.647, 6.818, 11.636], [6.704, 9.218, 7.525], [0.037, 6.659, 8.692], [7.06, 6.195, 9.638], [3.265, 4.152, 5.291], [8.193, 6.123, 5.782], [9.105, 8.671, 5.255], [0.875, 10.0, 12.691], [6.044, 3.043, 11.836], [9.689, 0.69, 9.472], [7.182, 2.422, 10.86], [9.963, 10.041, 5.568], [0.976, 9.902, 5.048], [5.645, 8.907, 6.34], [2.952, 1.328, 8.24], [6.565, 1.214, 10.006], [0.538, 0.82, 11.76], [7.312, 7.353, 10.752], [3.802, 10.023, 12.446], [0.49, 1.372, 10.212], [6.32, 4.005, 13.107], [2.531, 3.819, 11.496], [2.338, 2.895, 5.819], [0.284, 2.992, 10.259], [3.547, 6.464, 9.811], [9.53, 5.455, 9.08], [3.351, 7.867, 7.415], [0.69, 3.065, 5.687], [9.98, 10.101, 7.19], [4.397, 5.188, 5.93], [5.381, 0.124, 9.69], [5.923, 9.27, 8.965], [0.97, 10.116, 14.313], [5.934, 4.643, 5.726], [2.359, 10.478, 5.664], [3.961, 5.355, 7.498], [3.424, 9.337, 5.242], [2.252, 0.192, 7.296], [2.692, 1.472, 5.069], [4.458, 0.77, 8.504], [8.807, 7.499, 6.388], [10.143, 7.243, 7.252], [4.354, 6.725, 5.315], [0.074, 7.788, 9.861], [10.457, 3.635, 12.695], [7.826, 3.672, 10.1], [9.003, 0.622, 7.972], [7.481, 0.161, 7.542], [3.725, 0.871, 13.35], [4.588, 4.568, 22.283], [5.738, 2.816, 22.707], [8.916, 8.058, 18.56], [6.062, 2.846, 17.442], [0.492, 5.967, 16.551], [8.553, 7.754, 15.17], [10.988, 2.826, 22.711], [7.202, 0.828, 17.211], [4.845, 4.791, 17.327], [2.09, 2.782, 19.051], [3.296, 2.824, 22.658], [5.99, 5.528, 12.887], [6.058, 4.568, 20.894], [1.793, 4.494, 17.181], [7.527, 2.75, 15.717], [6.057, 8.069, 20.891], [10.984, 9.825, 22.706], [3.871, 2.285, 14.708], [8.542, 9.824, 22.657], [8.584, 8.073, 20.7], [6.059, 1.071, 20.888], [5.494, 9.68, 15.886], [3.293, 9.821, 22.654], [9.79, 4.191, 16.671], [2.522, 6.425, 18.928], [3.337, 1.076, 20.699], [9.871, 2.72, 18.863], [3.335, 8.075, 20.694], [5.046, 7.789, 17.824], [5.735, 9.82, 22.704], [5.733, 6.318, 22.706], [7.57, 8.058, 16.973], [6.203, 6.298, 17.171], [1.923, 9.826, 21.181], [3.27, 1.149, 18.434], [8.586, 4.572, 20.702], [10.984, 6.322, 22.707], [7.156, 8.094, 13.816], [8.541, 6.326, 22.657], [2.158, 9.932, 19.12], [7.177, 2.82, 21.182], [8.767, 0.96, 18.63], [1.926, 2.826, 21.183], [1.869, 1.072, 16.901], [9.829, 1.268, 16.741], [8.588, 1.075, 20.7], [9.96, 9.802, 18.329], [8.545, 2.824, 22.658], [3.23, 4.464, 18.556], [4.586, 8.069, 22.28], [9.836, 8.073, 22.285], [8.862, 4.42, 18.67], [7.172, 6.32, 21.182], [9.839, 4.572, 22.286], [3.292, 6.325, 22.65], [4.591, 1.07, 22.282], [7.34, 6.379, 18.998], [0.665, 9.943, 16.361], [7.174, 9.821, 21.181], [0.807, 8.075, 20.895], [4.482, 1.828, 16.512], [7.353, 2.744, 19.041], [4.643, -0.37, 18.496], [4.74, 6.767, 15.144], [9.84, 1.075, 22.286], [3.241, 8.336, 18.539], [0.809, 1.079, 20.895], [3.337, 4.57, 20.697], [1.922, 6.324, 21.178], [2.45, 8.855, 16.707], [7.504, 9.681, 19.082], [0.807, 4.574, 20.893], [0.749, 2.731, 17.4], [5.437, 3.381, 14.305], [6.087, 9.59, 17.481], [10.268, 7.957, 16.598], [1.966, 6.561, 15.284], [5.656, 7.357, 13.243], [4.416, 8.855, 13.403], [8.932, 9.783, 15.318], [8.476, 1.048, 15.583], [7.975, 3.915, 13.48], [2.781, 5.653, 11.264], [9.93, 6.188, 18.429], [7.371, 4.528, 17.287], [8.319, 4.488, 15.53], [7.258, 6.013, 15.432], [9.398, 1.783, 14.171], [0.942, 5.587, 11.185], [3.914, 8.622, 15.36], [9.65, 5.994, 14.994], [10.24, 8.881, 12.29], [3.297, 5.673, 14.597], [4.593, 2.748, 18.818]]}, "run_times": ["melt and quench of 2 cells with the learned potential PET-MAD, 64 runs (166 atoms): 2,293 to 5,733 s each on 4 vCPUs (AMD EPYC, Intel Xeon).", "r²SCAN relaxation, 127 runs (166 atoms): 90 to 1,188 s each on 16 vCPUs (AMD EPYC, Intel Xeon).", "HSE06 single point, 4 runs (166 atoms): 429 to 590 s each on 16 vCPUs (AMD EPYC)."]}